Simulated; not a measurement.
{"subject": "A step of wet etching: the In–As bond of In(OH)₂(H₂O)–AsH₂, attacked in water by H₂O₂, as an oxidant, with 1 further water molecule", "context": "The cluster is a free molecule that stands for one site of InAs, with no lattice to hold it. A metal starts with at most four neighbours here, fewer than it has in many solids, and so may react far more easily than its film. Its levels include its uptake of water, which is taken to be fast, so they aren't like for like with a nonmetal's. It can take up only the case's own few waters, which it shares with any second metal, so it may still have too few. The etchant is met in peroxide baths. Clusters and etchants are crossed systematically, so this needn't be a workable etch, and one step's rate isn't a film's etch rate.", "cluster_smiles": "[OH][In:1]([OH])(<-[OH2])[AsH2:2]", "etchant_smiles": "[OH:3][OH:4]", "numbered_atoms": "1 is the centre, 2 leaves it, and 3 or an atom like it attacks, and parts from 4. Protons on N, O, S and halogens are free to move, so the names are of the starting forms.", "total_charge": 0, "method": {"search": "A learned potential (OrbMol-v2), with a correction for the solvent that we fitted to DFT, searched at random for the complexes, intermediates and saddles, with protons passing directly or by way of the other molecules. It kept only paths on which the named etchant breaks the named bond, though a water may bind the centre too, and which leave the cluster's other bonds whole. So an attack by another of the molecules, on another bond or on a capping group may be faster. Most of that search ran on a quicker network that we taught to copy the potential, which then refined the lowest. A second search tried more of the waters on each metal, and other ways of sharing them and their protons, at the minima and saddles of the likelier paths, and a third did so again at those that then seemed to decide the barrier. DFT converged those that seemed clearly lower, and ωB97M-V chose among them. B3LYP-D4 binds each of a metal's ligands about 10 kJ/mol more weakly than ωB97M-V. That, and its liking for H₃O⁺, were then allowed for in choosing those forms, the paths and the side wells. A further search sought only a 1,2-shift, in which the oxidant's O binds one end of the bond, and the other end moves on to it as the oxidant splits. All structures are closed shells, so no path by way of radicals, or of the solid's own electrons and holes, was searched.", "structures_and_vibrations": "B3LYP-D4 in PySCF, in a C-PCM continuum of water with SMD's radii (but at least 2 Å for metals), then converged the lowest candidates, followed each saddle downhill to both its ends by relaxations in short steps, and gave the vibrations, by differences of its forces. Its basis is def2-SVP on H to F, and def2-TZVP on heavier atoms without the main groups' f functions, with diffuse functions on N, chalcogens and halogens. Every structure, vibration and energy here is from DFT or beyond. ", "energies": "Final energies are single points by PySCF, in the def2-TZVPD basis with density fitting, in SMD's continuum of water at 25 °C, with SMD18's radii for Br and I and at least 2 Å for each metal. Elements past Kr have def2's scalar-relativistic core potentials, and there is no other relativity, no spin–orbit coupling and no counterpoise correction. The second continuum is C-PCM, with 1.2 times the van der Waals radii (1.32 Å for H, and at least 2.4 Å for metals) and no surface tensions. The values in a vacuum are on the same structures. There most ions with two or more negative charges don't bind their last electrons, which only the basis holds in. CCSD(T) is a composite estimate of its basis limit in a vacuum, with ωB97M-V's solvation energy added: Hartree–Fock in quadruple zeta, MP2's correlation extrapolated from triple and quadruple zeta (both by PySCF), and Psi4's DLPNO-CCSD(T) less its local MP2 in triple zeta, with its normal cut-offs, but for a tight one on pairs and looser ones on triples. The bases are jun-cc-pV(n+d)Z for H, B to F and Al to Cl, cc-pwCVnZ for the d block, and aug-cc-pwCVnZ less its highest diffuse shell for the heavier p block, with core potentials from Cu on. The d block's outer cores and the heavier p block's d shells are correlated, and other cores are frozen. On 14 small reactions of ours, the local approximation was 0.014 eV (0.6% of their mean size) from canonical CCSD(T) on average, and at most 0.04 eV (3%), and bound every complex a little too weakly.", "charges_and_bond_orders": "Charges, Wiberg's bond orders (both in intrinsic atomic orbitals) and frontier levels are ωB97M-V's in SMD. Atoms are numbered by their lines in that point's own structure, and angles are in degrees.", "free_energies": "A free energy adds to each method's energy the zero-point and thermal terms of a rigid rotor and harmonic oscillator, with Grimme's free-rotor entropy for soft modes, at 1 mol/L. Each state is the lowest arrangement that was found for it, with no symmetry number or entropy of conformers, so values are for one bond. Changes of conformer and of hydrogen bonds, the moves of protons away from an intermediate's centre or within the reactants' and products' complexes, and a metal's uptake of water are all taken to be fast.", "barriers_and_rates": "The barrier is the largest rise in free energy along the path, from the separate reactants, their complex, or any intermediate that is reached before that rise's top. B3LYP-D4, with estimated thermal terms, judges which minima off the path are so reached. But where such a minimum seemed deep enough to raise the barrier, and its way in lay within about 30 kJ/mol of that top, ωB97M-V at 25 °C settles it for all methods. Every method's barrier is along the path that is lowest by ωB97M-V, which needn't be its own lowest. Rates are Eyring's, with no tunnelling or recrossing. The continuum is that of pure water at 25 °C at every temperature, which is a rough stand-in for a hot or concentrated bath, and its own entropy is counted in the energy. Bringing molecules together costs a gas's entropy here, so a barrier from the separate reactants probably grows too fast with temperature, by roughly 15 kJ/mol in 100 K, and these rates give no reliable activation energy."}, "known_errors": "These calculations missed their check against measurements, in every method. On 31 measured rates of molecules in water, ωB97M-V's barriers are 13 kJ/mol (17%) off on average, which is over a hundredfold in rate. It orders 49 of 53 clearly different pairs of molecules' rates rightly, but its differences are about as far off as the measured ones are large. Against 19 etch rates of Si, Ge and their compounds, each taken as one site's barrier, it's 27 kJ/mol (30%) off, and orders only 16 of 21 clear pairs rightly, so it doesn't predict selectivities. Its 22 activation energies are 30 kJ/mol (51%) too low on average. No molecule tested an oxidation, fluoride's attack on Si, or any bond of Si or Ge but Si–O, and nothing tested HfO₂, ZrO₂, a low-k film or any III–V compound but AlN. For metals, ωB97M-V's barriers are 15 kJ/mol (29%) too low on average for eight exchanges on dissolved Al and Ga. Against nine etch rates of metals' oxides they are 44 (54%) too low, and order only 8 of 14 clear pairs rightly. In our oxidations by peroxides, ωB97M-V is on average 14 kJ/mol (about 12% of the barrier) above CCSD(T) at 100 highest saddles whose O–O is over 1.7 Å, by up to 49, but on average level with it at 292 shorter ones. So a barrier with a long O–O is probably too high, and its choice between two mechanisms with unlike O–O lengths is unreliable. The products' complex is the lowest oxidised form that was found, which may lie further steps beyond the last saddle. In our own tests, three new searches in place of the one, with an earlier and less thorough way of following them up, moved 102 barriers by 4 kJ/mol (6%) on average, 13 of them by over 10, and by at most 26. Converging and vibrating the structures again in a triple-zeta basis on every atom moved 21 smaller cases' barriers by 1.2 kJ/mol (1.4%) on average, and by at most 4. The forces leave out the grid's response. Adding it, on a finer grid, moved 34 structures' free energies by 0.3 kJ/mol on average (0.4% of a typical barrier), and by at most 3.", "separate_reactants": {"about": "The zero of every level is the cluster alone at 1 mol/L, and the etchant together with its waters at 1 mol/L, each in the continuum. Its metal has taken up no more water there, so the other levels include any that it then binds.", "cluster": {"centre": "In2", "centre's_charge": 1.33, "centre's_neighbours": [{"atoms": "In2–As5", "group": "AsH₂, which leaves", "length_ang": 2.59, "bond_order": 0.94, "charge": -0.16}, {"atoms": "In2–O1", "group": "OH", "length_ang": 2.078, "bond_order": 0.55, "charge": -1.02, "hydrogen_bonds_accepted": 0, "angle_from_the_leaving_atom": 128}, {"atoms": "In2–O3", "group": "OH₂", "length_ang": 2.346, "bond_order": 0.23, "charge": -0.73, "hydrogen_bonds_accepted": 0, "angle_from_the_leaving_atom": 106}, {"atoms": "In2–O4", "group": "OH", "length_ang": 2.08, "bond_order": 0.55, "charge": -1.02, "hydrogen_bonds_accepted": 0, "angle_from_the_leaving_atom": 128}], "highest_filled_eV": -8.872, "lowest_empty_eV": 0.272}, "etchant_with_its_waters": {"molecules": "H₂O₂ + H₂O", "highest_filled_eV": -10.835}}, "mechanism": "oxidation in several steps", "lowest_path_found": [{"point": "the reactants' complex", "molecules": "AsInH₆O₃ + H₂O₂ + H₂O", "free_energy_at_25_C_kJ_per_mol": {"ωB97M-V": -1.6, "PBE0-D3(BJ)": -11.2, "r²SCAN-D4": -14.4, "LC-ωPBE-D3(BJ)": -1.1, "ωB97M-V in C-PCM": -10.7}, "energy_without_thermal_terms_by_ωB97M-V_kJ_per_mol": -66.3, "centre": "In2", "centre's_charge": 1.32, "centre's_neighbours": [{"atoms": "In2–As5", "group": "AsH₂, which leaves", "length_ang": 2.585, "bond_order": 0.98, "charge": -0.13}, {"atoms": "In2–O1", "group": "OH₂", "length_ang": 2.284, "bond_order": 0.27, "charge": -0.74, "hydrogen_bonds_accepted": 0, "angle_from_the_leaving_atom": 108}, {"atoms": "In2–O3", "group": "OH", "length_ang": 2.097, "bond_order": 0.49, "charge": -0.94, "hydrogen_bonds_accepted": 1, "angle_from_the_leaving_atom": 130}, {"atoms": "In2–O4", "group": "OH", "length_ang": 2.093, "bond_order": 0.51, "charge": -0.94, "hydrogen_bonds_accepted": 1, "angle_from_the_leaving_atom": 126}]}, {"point": "saddle 1", "what": "Between the two ends of its descents, As5–O6 forms and O6–O7 breaks.", "unstable_mode_per_cm": "511i", "that_mode_mostly_changes": ["O6–O7", "As5–O6"], "free_energy_at_25_C_kJ_per_mol": {"ωB97M-V": 118.7, "PBE0-D3(BJ)": 97.0, "r²SCAN-D4": 58.9, "LC-ωPBE-D3(BJ)": 137.4, "ωB97M-V in C-PCM": 118.1}, "energy_without_thermal_terms_by_ωB97M-V_kJ_per_mol": 84.3, "centre": "In2", "centre's_charge": 1.33, "centre's_neighbours": [{"atoms": "In2–As5", "group": "AsH₂(O), which leaves", "length_ang": 2.613, "bond_order": 0.82, "charge": 0.01}, {"atoms": "In2–O1", "group": "OH", "length_ang": 2.084, "bond_order": 0.54, "charge": -1.02, "hydrogen_bonds_accepted": 0, "angle_from_the_leaving_atom": 129}, {"atoms": "In2–O3", "group": "OH", "length_ang": 2.081, "bond_order": 0.55, "charge": -1.02, "hydrogen_bonds_accepted": 0, "angle_from_the_leaving_atom": 121}, {"atoms": "In2–O4", "group": "OH₂", "length_ang": 2.427, "bond_order": 0.2, "charge": -0.73, "hydrogen_bonds_accepted": 0, "angle_from_the_leaving_atom": 93}, {"atoms": "In2–O8", "group": "OH₂", "length_ang": 2.417, "bond_order": 0.2, "charge": -0.73, "hydrogen_bonds_accepted": 0, "angle_from_the_leaving_atom": 93}], "other_changing_bonds": [{"atoms": "As5–O6", "length_ang": 2.365, "bond_order": 0.3}, {"atoms": "O6–O7", "length_ang": 1.751, "bond_order": 0.71}], "other_imaginary_modes_counted_as_real_per_cm": ["30i"]}, {"point": "intermediate 1", "what": "an intermediate with the bond whole, and no new group other than water on the metal, after the oxidant has split", "molecules": "AsInH₆O₄ + 2 H₂O", "free_energy_at_25_C_kJ_per_mol": {"ωB97M-V": -251.2, "PBE0-D3(BJ)": -253.9, "r²SCAN-D4": -256.3, "LC-ωPBE-D3(BJ)": -266.9, "ωB97M-V in C-PCM": -227.6}, "energy_without_thermal_terms_by_ωB97M-V_kJ_per_mol": -312.7, "centre": "In2", "centre's_charge": 1.48, "centre's_neighbours": [{"atoms": "In2–As5", "group": "AsH₂(O), which leaves", "length_ang": 2.686, "bond_order": 0.57, "charge": 0.78}, {"atoms": "In2–O1", "group": "OH", "length_ang": 2.08, "bond_order": 0.52, "charge": -0.95, "hydrogen_bonds_accepted": 1, "angle_from_the_leaving_atom": 107}, {"atoms": "In2–O3", "group": "OH", "length_ang": 2.059, "bond_order": 0.6, "charge": -0.99, "hydrogen_bonds_accepted": 0, "angle_from_the_leaving_atom": 113}, {"atoms": "In2–O4", "group": "OH", "length_ang": 2.076, "bond_order": 0.54, "charge": -0.96, "hydrogen_bonds_accepted": 1, "angle_from_the_leaving_atom": 107}]}, {"point": "saddle 2", "what": "Between the two ends of its descents, In2–O6 forms.", "unstable_mode_per_cm": "78i", "that_mode_mostly_changes": ["In2–O6"], "free_energy_at_25_C_kJ_per_mol": {"ωB97M-V": -241.9, "PBE0-D3(BJ)": -238.6, "r²SCAN-D4": -243.8, "LC-ωPBE-D3(BJ)": -255.4, "ωB97M-V in C-PCM": -217.8}, "energy_without_thermal_terms_by_ωB97M-V_kJ_per_mol": -296.7, "centre": "In2", "centre's_charge": 1.45, "centre's_neighbours": [{"atoms": "In2–As5", "group": "AsH₂(O), which leaves", "length_ang": 2.686, "bond_order": 0.57, "charge": 0.79}, {"atoms": "In2–O1", "group": "OH", "length_ang": 2.063, "bond_order": 0.59, "charge": -1.0, "hydrogen_bonds_accepted": 0, "angle_from_the_leaving_atom": 114}, {"atoms": "In2–O3", "group": "OH", "length_ang": 2.078, "bond_order": 0.57, "charge": -1.01, "hydrogen_bonds_accepted": 0, "angle_from_the_leaving_atom": 107}, {"atoms": "In2–O4", "group": "OH", "length_ang": 2.091, "bond_order": 0.51, "charge": -0.94, "hydrogen_bonds_accepted": 1, "angle_from_the_leaving_atom": 107}, {"atoms": "In2–O6", "group": "OH₂", "length_ang": 3.173, "bond_order": 0.06, "charge": -0.81, "hydrogen_bonds_accepted": 0, "angle_from_the_leaving_atom": 71}], "other_imaginary_modes_counted_as_real_per_cm": ["36i"]}, {"point": "intermediate 2", "what": "an intermediate with the bond whole, after the oxidant has split", "molecules": "AsInH₈O₅ + H₂O", "free_energy_at_25_C_kJ_per_mol": {"ωB97M-V": -244.9, "PBE0-D3(BJ)": -237.5, "r²SCAN-D4": -247.9, "LC-ωPBE-D3(BJ)": -254.8, "ωB97M-V in C-PCM": -224.7}, "energy_without_thermal_terms_by_ωB97M-V_kJ_per_mol": -307.3, "centre": "In2", "centre's_charge": 1.45, "centre's_neighbours": [{"atoms": "In2–As5", "group": "AsH₂(O), which leaves", "length_ang": 2.729, "bond_order": 0.52, "charge": 0.77}, {"atoms": "In2–O1", "group": "OH", "length_ang": 2.071, "bond_order": 0.57, "charge": -1.01, "hydrogen_bonds_accepted": 0, "angle_from_the_leaving_atom": 124}, {"atoms": "In2–O3", "group": "OH", "length_ang": 2.109, "bond_order": 0.52, "charge": -1.03, "hydrogen_bonds_accepted": 0, "angle_from_the_leaving_atom": 97}, {"atoms": "In2–O4", "group": "OH", "length_ang": 2.102, "bond_order": 0.49, "charge": -0.95, "hydrogen_bonds_accepted": 1, "angle_from_the_leaving_atom": 107}, {"atoms": "In2–O6", "group": "OH₂", "length_ang": 2.448, "bond_order": 0.2, "charge": -0.75, "hydrogen_bonds_accepted": 0, "angle_from_the_leaving_atom": 80}]}, {"point": "saddle 3", "what": "Between the two ends of its descents, In2–As5 breaks.", "unstable_mode_per_cm": "50i", "that_mode_mostly_changes": ["In2–As5"], "free_energy_at_25_C_kJ_per_mol": {"ωB97M-V": -243.8, "PBE0-D3(BJ)": -224.5, "r²SCAN-D4": -244.1, "LC-ωPBE-D3(BJ)": -244.1, "ωB97M-V in C-PCM": -237.7}, "energy_without_thermal_terms_by_ωB97M-V_kJ_per_mol": -298.1, "centre": "In2", "centre's_charge": 1.51, "centre's_neighbours": [{"atoms": "In2–As5", "group": "AsH₂(O), which leaves", "length_ang": 3.248, "bond_order": 0.23, "charge": 0.64}, {"atoms": "In2–O1", "group": "OH", "length_ang": 2.122, "bond_order": 0.47, "charge": -0.97, "hydrogen_bonds_accepted": 1, "angle_from_the_leaving_atom": 76}, {"atoms": "In2–O3", "group": "OH₂", "length_ang": 2.392, "bond_order": 0.22, "charge": -0.72, "hydrogen_bonds_accepted": 0, "angle_from_the_leaving_atom": 109}, {"atoms": "In2–O4", "group": "OH", "length_ang": 2.064, "bond_order": 0.57, "charge": -1.0, "hydrogen_bonds_accepted": 0, "angle_from_the_leaving_atom": 86}, {"atoms": "In2–O6", "group": "OH₂", "length_ang": 2.304, "bond_order": 0.25, "charge": -0.72, "hydrogen_bonds_accepted": 0, "angle_from_the_leaving_atom": 168}, {"atoms": "In2–O8", "group": "OH", "length_ang": 2.066, "bond_order": 0.56, "charge": -1.01, "hydrogen_bonds_accepted": 0, "angle_from_the_leaving_atom": 82}]}, {"point": "the products' complex", "molecules": "AsInH₈O₅ + H₂O", "free_energy_at_25_C_kJ_per_mol": {"ωB97M-V": -264.9, "PBE0-D3(BJ)": -249.6, "r²SCAN-D4": -265.7, "LC-ωPBE-D3(BJ)": -266.2, "ωB97M-V in C-PCM": -266.4}, "energy_without_thermal_terms_by_ωB97M-V_kJ_per_mol": -324.1, "centre": "In2", "centre's_charge": 1.57, "centre's_neighbours": [{"atoms": "In2–As5", "group": "AsH₂(O), which leaves", "length_ang": 3.448, "bond_order": 0.06, "charge": 0.59}, {"atoms": "In2–O1", "group": "OH", "length_ang": 2.06, "bond_order": 0.59, "charge": -1.0, "hydrogen_bonds_accepted": 0}, {"atoms": "In2–O3", "group": "OH₂", "length_ang": 2.362, "bond_order": 0.23, "charge": -0.72, "hydrogen_bonds_accepted": 0}, {"atoms": "In2–O4", "group": "OH", "length_ang": 2.085, "bond_order": 0.52, "charge": -0.95, "hydrogen_bonds_accepted": 1}, {"atoms": "In2–O7", "group": "O(As)", "length_ang": 2.059, "bond_order": 0.55, "charge": -1.02, "hydrogen_bonds_accepted": 0}, {"atoms": "In2–O8", "group": "OH₂", "length_ang": 2.307, "bond_order": 0.26, "charge": -0.74, "hydrogen_bonds_accepted": 0}], "imaginary_modes_counted_as_real_per_cm": ["28i"]}], "barrier": {"at_25_C_kJ_per_mol": {"ωB97M-V": 120.3, "PBE0-D3(BJ)": 108.2, "r²SCAN-D4": 73.3, "LC-ωPBE-D3(BJ)": 138.4, "ωB97M-V in C-PCM": 128.9}, "range_over_the_methods_kJ_per_mol": 65.1, "that_range_as_percent_of_ωB97M-V's_barrier": 54, "by_ωB97M-V_it_runs": "from the reactants' complex to saddle 1", "its_parts_by_ωB97M-V_kJ_per_mol": {"energy_in_a_vacuum": 209.3, "the_continuum": -58.7, "zero_point_energy": -17.6, "thermal_enthalpy": 10.0, "minus_T_times_entropy": -22.8}, "the_same_rise_by_the_structures'_B3LYP-D4_kJ_per_mol": 99.1}, "rates": [{"celsius": 25, "barrier_by_ωB97M-V_kJ_per_mol": 120.3, "log10_of_the_rate_per_second_with_1_mol_per_L_of_etchant": {"ωB97M-V": -8.3, "PBE0-D3(BJ)": -6.2, "r²SCAN-D4": -0.1, "LC-ωPBE-D3(BJ)": -11.5, "ωB97M-V in C-PCM": -9.8}}, {"celsius": 80, "barrier_by_ωB97M-V_kJ_per_mol": 126.0, "log10_of_the_rate_per_second_with_1_mol_per_L_of_etchant": {"ωB97M-V": -5.8, "PBE0-D3(BJ)": -2.6, "r²SCAN-D4": 2.5, "LC-ωPBE-D3(BJ)": -8.5, "ωB97M-V in C-PCM": -5.7}}], "another_path": {"mechanism": "oxidation in several steps", "points": ["the reactants' complex", {"point": "saddle 4", "what": "Between the two ends of its descents, As5–O6 forms, O6–O7 breaks and H11 moves from O6 to O7.", "unstable_mode_per_cm": "514i", "that_mode_mostly_changes": ["O6–O7", "As5–O6"], "free_energy_at_25_C_kJ_per_mol": {"ωB97M-V": 120.3, "PBE0-D3(BJ)": 98.8, "r²SCAN-D4": 60.9, "LC-ωPBE-D3(BJ)": 139.0, "ωB97M-V in C-PCM": 120.1}, "energy_without_thermal_terms_by_ωB97M-V_kJ_per_mol": 83.9, "centre": "In2", "centre's_charge": 1.33, "centre's_neighbours": [{"atoms": "In2–As5", "group": "AsH₂(O), which leaves", "length_ang": 2.612, "bond_order": 0.82, "charge": 0.01}, {"atoms": "In2–O1", "group": "OH", "length_ang": 2.085, "bond_order": 0.54, "charge": -1.02, "hydrogen_bonds_accepted": 0, "angle_from_the_leaving_atom": 129}, {"atoms": "In2–O3", "group": "OH", "length_ang": 2.081, "bond_order": 0.55, "charge": -1.02, "hydrogen_bonds_accepted": 0, "angle_from_the_leaving_atom": 121}, {"atoms": "In2–O4", "group": "OH₂", "length_ang": 2.429, "bond_order": 0.2, "charge": -0.73, "hydrogen_bonds_accepted": 0, "angle_from_the_leaving_atom": 93}, {"atoms": "In2–O8", "group": "OH₂", "length_ang": 2.415, "bond_order": 0.2, "charge": -0.73, "hydrogen_bonds_accepted": 0, "angle_from_the_leaving_atom": 93}], "other_changing_bonds": [{"atoms": "As5–O6", "length_ang": 2.366, "bond_order": 0.3}, {"atoms": "O6–O7", "length_ang": 1.749, "bond_order": 0.71}]}, {"point": "intermediate 3", "what": "an intermediate with the bond whole, and no new group other than water on the metal, after the oxidant has split", "molecules": "AsInH₆O₄ + 2 H₂O", "free_energy_at_25_C_kJ_per_mol": {"ωB97M-V": -225.9, "PBE0-D3(BJ)": -235.6, "r²SCAN-D4": -239.2, "LC-ωPBE-D3(BJ)": -242.9, "ωB97M-V in C-PCM": -201.5}, "energy_without_thermal_terms_by_ωB97M-V_kJ_per_mol": -289.0, "centre": "In2", "centre's_charge": 1.43, "centre's_neighbours": [{"atoms": "In2–As5", "group": "AsH₂(O), which leaves", "length_ang": 2.615, "bond_order": 0.71, "charge": 0.85}, {"atoms": "In2–O1", "group": "OH", "length_ang": 2.08, "bond_order": 0.54, "charge": -0.95, "hydrogen_bonds_accepted": 1, "angle_from_the_leaving_atom": 120}, {"atoms": "In2–O3", "group": "OH", "length_ang": 2.057, "bond_order": 0.59, "charge": -1.0, "hydrogen_bonds_accepted": 0, "angle_from_the_leaving_atom": 123}, {"atoms": "In2–O4", "group": "OH₂", "length_ang": 2.214, "bond_order": 0.32, "charge": -0.77, "hydrogen_bonds_accepted": 0, "angle_from_the_leaving_atom": 105}], "imaginary_modes_counted_as_real_per_cm": ["14i"]}, {"point": "saddle 5", "what": "Between the two ends of its descents, H16 moves from O1 to O6 and H18 moves from O6 to O7.", "unstable_mode_per_cm": "774i", "that_mode_mostly_changes": ["O6–H18", "O7–H18", "O6–H16"], "free_energy_at_25_C_kJ_per_mol": {"ωB97M-V": -230.1, "PBE0-D3(BJ)": -234.4, "r²SCAN-D4": -246.7, "LC-ωPBE-D3(BJ)": -249.2, "ωB97M-V in C-PCM": -208.8}, "energy_without_thermal_terms_by_ωB97M-V_kJ_per_mol": -272.8, "note": "By ωB97M-V, with the thermal terms, it lies under a neighbouring minimum, and so is no barrier from that side.", "centre": "In2", "centre's_charge": 1.44, "centre's_neighbours": [{"atoms": "In2–As5", "group": "AsH₂(O), which leaves", "length_ang": 2.662, "bond_order": 0.61, "charge": 0.79}, {"atoms": "In2–O1", "group": "OH₂", "length_ang": 2.223, "bond_order": 0.33, "charge": -0.81, "hydrogen_bonds_accepted": 0, "angle_from_the_leaving_atom": 98}, {"atoms": "In2–O3", "group": "OH", "length_ang": 2.069, "bond_order": 0.57, "charge": -1.01, "hydrogen_bonds_accepted": 0, "angle_from_the_leaving_atom": 120}, {"atoms": "In2–O4", "group": "OH", "length_ang": 2.069, "bond_order": 0.57, "charge": -1.01, "hydrogen_bonds_accepted": 0, "angle_from_the_leaving_atom": 117}, {"atoms": "In2–O8", "group": "OH₂", "length_ang": 2.416, "bond_order": 0.21, "charge": -0.72, "hydrogen_bonds_accepted": 0, "angle_from_the_leaving_atom": 84}], "other_changing_bonds": [{"atoms": "O1–H16", "length_ang": 1.11, "bond_order": 0.53}, {"atoms": "O6–H16", "length_ang": 1.341, "bond_order": 0.32}, {"atoms": "O6–H18", "length_ang": 1.287, "bond_order": 0.36}, {"atoms": "O7–H18", "length_ang": 1.146, "bond_order": 0.49}]}, "intermediate 1", "saddle 2", "intermediate 2", "saddle 3", "the products' complex"], "barrier_at_25_C_kJ_per_mol": {"ωB97M-V": 122.0, "PBE0-D3(BJ)": 110.0, "r²SCAN-D4": 75.3, "LC-ωPBE-D3(BJ)": 140.1, "ωB97M-V in C-PCM": 130.8}}, "a_third_path": {"mechanism": "oxidation in several steps", "points": ["the reactants' complex", {"point": "saddle 6", "what": "Between the two ends of its descents, In2–O6 forms and H15 moves from O6 to O3.", "unstable_mode_per_cm": "674i", "that_mode_mostly_changes": ["O6–H15", "O3–H15"], "free_energy_at_25_C_kJ_per_mol": {"ωB97M-V": 36.2, "PBE0-D3(BJ)": 28.0, "r²SCAN-D4": 16.0, "LC-ωPBE-D3(BJ)": 38.9, "ωB97M-V in C-PCM": 31.2}, "energy_without_thermal_terms_by_ωB97M-V_kJ_per_mol": -22.2, "centre": "In2", "centre's_charge": 1.3, "centre's_neighbours": [{"atoms": "In2–As5", "group": "AsH₂, which leaves", "length_ang": 2.578, "bond_order": 1.0, "charge": -0.1}, {"atoms": "In2–O1", "group": "OH", "length_ang": 2.108, "bond_order": 0.47, "charge": -0.91, "hydrogen_bonds_accepted": 2, "angle_from_the_leaving_atom": 140}, {"atoms": "In2–O3", "group": "OH₂", "length_ang": 2.231, "bond_order": 0.32, "charge": -0.83, "hydrogen_bonds_accepted": 0, "angle_from_the_leaving_atom": 121}, {"atoms": "In2–O4", "group": "OH₂", "length_ang": 2.322, "bond_order": 0.26, "charge": -0.75, "hydrogen_bonds_accepted": 0, "angle_from_the_leaving_atom": 106}, {"atoms": "In2–O6", "group": "O(O)", "length_ang": 2.549, "bond_order": 0.2, "charge": -0.57, "hydrogen_bonds_accepted": 1, "angle_from_the_leaving_atom": 104}], "other_changing_bonds": [{"atoms": "O3–H15", "length_ang": 1.14, "bond_order": 0.5}, {"atoms": "O6–H15", "length_ang": 1.309, "bond_order": 0.34}]}, {"point": "intermediate 4", "what": "an intermediate with the bond whole, and a new group other than water on the metal", "molecules": "AsInH₈O₅ + H₂O", "free_energy_at_25_C_kJ_per_mol": {"ωB97M-V": 1.8, "PBE0-D3(BJ)": 1.4, "r²SCAN-D4": -10.1, "LC-ωPBE-D3(BJ)": 7.3, "ωB97M-V in C-PCM": -8.6}, "energy_without_thermal_terms_by_ωB97M-V_kJ_per_mol": -57.7, "centre": "In2", "centre's_charge": 1.28, "centre's_neighbours": [{"atoms": "In2–As5", "group": "AsH₂, which leaves", "length_ang": 2.592, "bond_order": 0.95, "charge": -0.15}, {"atoms": "In2–O1", "group": "OH₂", "length_ang": 2.433, "bond_order": 0.2, "charge": -0.73, "hydrogen_bonds_accepted": 0, "angle_from_the_leaving_atom": 99}, {"atoms": "In2–O3", "group": "OH", "length_ang": 2.102, "bond_order": 0.49, "charge": -0.95, "hydrogen_bonds_accepted": 1, "angle_from_the_leaving_atom": 130}, {"atoms": "In2–O4", "group": "OH₂", "length_ang": 2.406, "bond_order": 0.21, "charge": -0.75, "hydrogen_bonds_accepted": 0, "angle_from_the_leaving_atom": 100}, {"atoms": "In2–O7", "group": "O(O)", "length_ang": 2.153, "bond_order": 0.46, "charge": -0.63, "hydrogen_bonds_accepted": 0, "angle_from_the_leaving_atom": 128}], "imaginary_modes_counted_as_real_per_cm": ["38i"]}, {"point": "saddle 7", "what": "Between the two ends of its descents, As5–O7 forms, In2–As5 breaks, O6–O7 breaks and H11 moves from O4 to O6.", "unstable_mode_per_cm": "555i", "that_mode_mostly_changes": ["O6–O7", "As5–O7"], "free_energy_at_25_C_kJ_per_mol": {"ωB97M-V": 128.5, "PBE0-D3(BJ)": 114.9, "r²SCAN-D4": 65.6, "LC-ωPBE-D3(BJ)": 158.2, "ωB97M-V in C-PCM": 120.0}, "energy_without_thermal_terms_by_ωB97M-V_kJ_per_mol": 79.2, "centre": "In2", "centre's_charge": 1.42, "centre's_neighbours": [{"atoms": "In2–As5", "group": "AsH₂, which leaves", "length_ang": 2.797, "bond_order": 0.53, "charge": -0.12}, {"atoms": "In2–O1", "group": "OH", "length_ang": 2.063, "bond_order": 0.58, "charge": -0.99, "hydrogen_bonds_accepted": 0, "angle_from_the_leaving_atom": 123}, {"atoms": "In2–O3", "group": "OH₂", "length_ang": 2.378, "bond_order": 0.22, "charge": -0.72, "hydrogen_bonds_accepted": 0, "angle_from_the_leaving_atom": 95}, {"atoms": "In2–O4", "group": "OH₂", "length_ang": 2.302, "bond_order": 0.26, "charge": -0.76, "hydrogen_bonds_accepted": 0, "angle_from_the_leaving_atom": 141}, {"atoms": "In2–O7", "group": "O(O)", "length_ang": 2.097, "bond_order": 0.47, "charge": -0.63, "hydrogen_bonds_accepted": 0, "angle_from_the_leaving_atom": 60}, {"atoms": "In2–O8", "group": "OH₂", "length_ang": 2.37, "bond_order": 0.22, "charge": -0.72, "hydrogen_bonds_accepted": 0, "angle_from_the_leaving_atom": 100}], "other_changing_bonds": [{"atoms": "O4–H11", "length_ang": 1.022, "bond_order": 0.67}, {"atoms": "As5–O7", "length_ang": 2.532, "bond_order": 0.34}, {"atoms": "O6–O7", "length_ang": 1.835, "bond_order": 0.6}, {"atoms": "O6–H11", "length_ang": 1.587, "bond_order": 0.17}]}, "the products' complex"], "barrier_at_25_C_kJ_per_mol": {"ωB97M-V": 130.2, "PBE0-D3(BJ)": 126.1, "r²SCAN-D4": 80.0, "LC-ωPBE-D3(BJ)": 159.2, "ωB97M-V in C-PCM": 130.7}}, "net_reaction": {"about": "That bond's reaction with the neutral reagent, between separate molecules in the continuum with no explicit water, each at 1 mol/L but for water, which is pure. The form of [OH][In]([OH])(<-[OH2])[O][AsH2] that is used has OH(As)(In) and OH(In) in place of the named form's O(As)(In) and OH₂(In), since none was found that is clearly lower by ωB97M-V. The path's own products may differ from these, as by taking up water. Against eight measured equilibria, ωB97M-V's net reactions are 28 kJ/mol (109%) too favourable for the four in which HF replaces a borate's OH, and 6 (47%) off on average for the rest.", "smiles": "OO + [OH][In]([OH])(<-[OH2])[AsH2] >> O + [OH][In]([OH])(<-[OH2])[O][AsH2]", "free_energy_at_25_C_kJ_per_mol": {"ωB97M-V": -264.9, "PBE0-D3(BJ)": -246.2, "r²SCAN-D4": -252.5, "LC-ωPBE-D3(BJ)": -268.7, "CCSD(T)": -273.3, "ωB97M-V in C-PCM": -247.3}, "energy_without_thermal_terms_by_ωB97M-V_kJ_per_mol": -275.0}, "other_saddles_or_held_points": {"about": "These are the structures' own B3LYP-D4 energies, with no thermal terms, above the reactants' complex. None is on the paths above.", "list": [{"between": ["an intermediate with the bond whole, after the oxidant has split", "an intermediate with the bond whole, after the oxidant has split"], "is_a_saddle": true, "energy_kJ_per_mol": -206.2, "changing_bonds_ang": ["In–O 2.67"]}, {"between": ["an intermediate with the bond whole, after the oxidant has split", "an intermediate with the bond whole, after the oxidant has split"], "is_a_saddle": true, "energy_kJ_per_mol": -196.6, "changing_bonds_ang": ["O–H 1.17", "O–H 1.20", "O–H 1.22", "O–H 1.25"]}]}, "starts_in_the_search": 14588, "series": ["In(OH)₂(H₂O) bound to an element of group V, in which what changes is the group that leaves", "M(OH)₂(H₂O)–AsH₂, in which what changes is the element M", "In(OH)₂(H₂O)–AsH₂ with each etchant"], "structures_ang": {"the separate cluster": ["O -0.539 2.284 -0.703", "In -0.107 0.570 0.389", "O -0.529 -0.839 -1.438", "O -1.982 0.349 1.265", "As 2.180 -0.184 1.342", "H 0.273 2.638 -1.095", "H -0.407 -1.780 -1.226", "H -1.444 -0.767 -1.762", "H -1.946 -0.334 1.951", "H 2.767 -0.292 -0.064", "H 1.734 -1.646 1.341"], "the reactants' complex": ["O -0.107 -1.462 1.106", "In -1.246 -0.254 -0.462", "O 0.419 -0.345 -1.733", "O -0.813 1.657 0.275", "As -3.595 -1.307 -0.703", "O 2.354 -0.451 0.897", "O 2.703 -0.463 -0.504", "O 1.572 2.027 1.300", "H 0.843 -1.147 1.102", "H 0.332 -1.083 -2.356", "H 2.146 0.521 1.073", "H -1.538 1.991 0.824", "H -3.098 -2.262 -1.786", "H -4.007 -0.252 -1.727", "H 1.800 -0.443 -0.978", "H -0.430 -1.344 2.015", "H 0.644 1.936 0.912", "H 2.022 2.681 0.745"], "saddle 1": ["O 0.778 0.642 -2.955", "In 0.847 0.203 -0.918", "O 2.824 0.044 -0.288", "O 0.903 -2.177 -1.390", "As -1.126 -0.046 0.776", "O -1.988 -0.306 2.963", "O -2.729 -0.501 4.537", "O 0.997 2.590 -0.564", "H 0.610 -0.176 -3.448", "H 3.405 0.301 -1.020", "H -1.081 -0.328 3.321", "H 0.064 -2.506 -1.754", "H -1.979 1.114 0.300", "H -1.920 -1.118 0.054", "H -3.111 -1.377 4.362", "H 1.730 2.996 -1.056", "H 1.574 -2.412 -2.052", "H 0.202 3.057 -0.868"], "intermediate 1": ["O 1.787 1.244 -0.047", "In -0.044 1.131 0.934", "O -0.244 2.351 2.581", "O -1.358 1.660 -0.584", "As -0.477 -1.464 1.471", "O 1.679 -0.529 -2.038", "O -1.290 -2.287 0.113", "O -1.081 -0.659 -1.980", "H 2.513 1.072 0.571", "H 0.180 1.931 3.345", "H -1.283 0.213 -1.548", "H -2.245 1.809 -0.222", "H -1.382 -1.833 2.612", "H 0.722 -2.340 1.723", "H 2.072 -0.118 -2.822", "H 1.784 0.146 -1.305", "H -0.101 -0.632 -2.106", "H -1.231 -1.696 -0.700"], "saddle 2": ["O 1.162 0.235 -2.662", "In -0.181 -0.547 -1.306", "O -1.162 -2.105 -2.270", "O -1.596 0.866 -0.695", "As 0.941 -1.557 0.916", "O 1.540 1.721 0.096", "O 0.290 -0.858 2.426", "O -0.739 1.500 1.677", "H 1.109 -0.285 -3.479", "H -1.600 -2.663 -1.609", "H -2.480 0.471 -0.759", "H -1.213 1.298 0.808", "H 2.430 -1.404 1.086", "H 0.742 -3.019 1.199", "H 0.796 1.808 0.730", "H 1.381 2.410 -0.566", "H -1.301 2.100 2.187", "H -0.119 0.028 2.223"], "intermediate 2": ["O 1.203 0.343 -2.820", "In 0.003 -0.284 -1.254", "O -0.884 -1.950 -2.194", "O -1.651 0.859 -0.640", "As 0.916 -1.590 0.961", "O 1.240 1.525 -0.164", "O 0.452 -0.786 2.497", "O -0.760 1.511 1.728", "H 1.074 -0.265 -3.564", "H -1.331 -2.490 -1.524", "H -2.455 0.325 -0.733", "H -1.278 1.294 0.891", "H 2.397 -1.778 1.173", "H 0.414 -2.987 1.218", "H 0.688 1.786 0.607", "H 1.292 2.313 -0.729", "H -1.299 2.113 2.260", "H -0.021 0.062 2.284"], "saddle 3": ["O -0.852 1.598 0.852", "In -0.397 -0.243 -0.101", "O -0.097 -2.298 -1.289", "O -0.001 -1.384 1.573", "As 2.508 1.124 0.390", "O -2.625 -0.777 -0.353", "O 1.629 2.625 0.969", "O -0.105 0.471 -2.017", "H -1.146 1.425 1.759", "H -0.578 -3.051 -0.909", "H -0.390 -2.245 -2.214", "H 0.449 -2.204 1.317", "H 3.434 1.822 -0.599", "H 3.555 1.068 1.499", "H -3.211 -0.102 0.030", "H -2.878 -1.612 0.078", "H 0.040 1.428 -1.963", "H 0.665 2.355 0.978"], "the products' complex": ["O -2.088 1.717 0.765", "In -0.475 0.765 -0.093", "O -0.659 2.182 -1.973", "O -0.842 -0.936 -1.241", "As 2.860 0.593 0.770", "O -0.484 -2.906 0.477", "O 1.452 1.477 0.062", "O -0.390 -0.569 1.787", "H -2.361 2.457 0.203", "H -1.451 2.014 -2.511", "H -0.575 -2.276 -0.299", "H -0.367 -1.516 1.470", "H 2.353 0.408 2.215", "H 2.463 -0.851 0.416", "H -0.361 -0.890 -2.081", "H 0.381 -3.329 0.366", "H 0.090 2.092 -2.586", "H 0.453 -0.431 2.252"], "saddle 4": ["O 0.677 0.632 -2.975", "In 0.815 0.136 -0.955", "O 2.811 -0.062 -0.400", "O 0.809 -2.230 -1.507", "As -1.100 -0.151 0.798", "O -1.872 -0.498 3.008", "O -2.539 -0.744 4.606", "O 0.997 2.508 -0.541", "H 0.504 -0.174 -3.485", "H 3.369 0.167 -1.159", "H -0.951 -0.611 3.308", "H -0.048 -2.524 -1.857", "H -1.923 1.072 0.435", "H -1.965 -1.141 0.039", "H -2.882 0.158 4.714", "H 1.671 2.937 -1.094", "H 1.455 -2.457 -2.197", "H 0.171 2.979 -0.740"], "intermediate 3": ["O 1.279 -0.397 2.117", "In 0.845 -0.863 0.136", "O 2.658 -1.348 -0.708", "O 0.614 1.233 -0.540", "As -1.400 -2.050 -0.486", "O -1.814 1.444 -1.500", "O -2.579 -1.019 -1.175", "O 0.979 2.262 1.940", "H 0.637 -0.817 2.709", "H 2.512 -1.797 -1.554", "H -0.314 1.383 -0.913", "H 0.712 1.807 0.267", "H -2.001 -2.728 0.722", "H -1.164 -3.211 -1.424", "H -1.802 1.616 -2.454", "H -2.122 0.480 -1.401", "H 1.826 2.704 2.107", "H 1.134 1.299 2.157"], "saddle 5": ["O -1.561 0.417 1.319", "In -0.101 0.873 -0.294", "O -1.631 1.470 -1.554", "O 0.969 2.253 0.816", "As 0.932 -1.568 -0.536", "O -1.066 -1.760 2.329", "O 0.376 -2.746 0.636", "O 1.507 1.468 -1.997", "H -2.469 0.385 0.978", "H -1.259 1.714 -2.414", "H 1.324 1.040 -2.849", "H 0.550 2.344 1.685", "H 0.684 -2.232 -1.867", "H 2.437 -1.625 -0.450", "H -0.554 -1.615 3.137", "H -1.359 -0.562 1.802", "H 1.503 2.421 -2.188", "H -0.282 -2.275 1.447"], "saddle 6": ["O 0.668 0.446 1.219", "In 0.289 0.094 -0.826", "O -1.854 0.714 -0.799", "O -0.520 -2.033 -0.364", "As 1.572 -0.091 -3.054", "O -0.345 2.558 -0.660", "O -0.178 2.951 0.737", "O -0.604 -1.652 2.281", "H -0.634 -2.074 0.628", "H -2.294 0.484 0.035", "H -1.465 -1.381 2.634", "H 0.123 -2.725 -0.590", "H 2.749 0.700 -2.488", "H 2.179 -1.428 -2.633", "H -1.362 1.735 -0.684", "H 0.193 2.116 1.132", "H 1.619 0.389 1.401", "H -0.137 -0.804 2.032"], "intermediate 4": ["O -0.761 -1.989 -1.104", "In -0.037 0.306 -0.745", "O 1.750 -0.455 0.057", "O 0.588 2.325 0.404", "As -0.539 1.252 -3.105", "O -0.881 0.893 2.090", "O -1.375 0.146 0.935", "O 1.240 -0.680 2.643", "H -1.171 -2.366 -0.308", "H 1.983 -1.287 -0.383", "H 0.148 3.097 0.014", "H 0.073 2.103 1.222", "H -1.948 0.662 -3.093", "H 0.045 0.012 -3.780", "H -0.155 0.300 2.431", "H 1.002 -1.597 2.845", "H 1.485 -0.678 1.667", "H -1.447 -2.043 -1.790"], "saddle 7": ["O -1.601 1.704 0.896", "In -0.127 0.400 0.278", "O -0.087 1.495 -1.832", "O -1.550 -1.115 -0.712", "As 2.586 0.814 0.819", "O 0.574 -2.514 -1.140", "O 1.282 -1.034 -0.319", "O -0.739 -0.867 2.186", "H -1.366 2.602 0.615", "H -0.969 1.631 -2.218", "H -0.820 -1.765 -1.009", "H -0.159 -1.639 2.294", "H 2.017 2.244 0.886", "H 2.210 0.549 2.279", "H -1.967 -0.780 -1.522", "H 0.951 -2.340 -2.017", "H 0.404 0.978 -2.493", "H -0.639 -0.361 3.009"]}, "run_times": ["search by a learned potential (OrbMol-v2) plus a model of solvation, 8 runs (7 to 18 atoms): 40 to 1,350 s each on 16 vCPUs (AMD EPYC, Intel Xeon).", "convergence of saddles, with the descents to their ends, by B3LYP-D4 in C-PCM water, in PySCF, 20 runs (18 atoms): 146 to 1,894 s each on 8 vCPUs (AMD EPYC, Intel Xeon).", "relaxation of the lowest candidates by B3LYP-D4 in C-PCM water, in PySCF, 10 runs (18 atoms): 85 to 334 s each on 8 vCPUs (AMD EPYC, Intel Xeon).", "search by a learned potential (OrbMol-v2) plus a model of solvation, 2 runs (18 atoms): 233 to 279 s each on 32 vCPUs (AMD EPYC).", "vibrations by B3LYP-D4 in C-PCM water, in PySCF, 21 runs (12 to 18 atoms): 110 to 563 s each on 16 vCPUs (AMD EPYC, Intel Xeon).", "def2-TZVPD single points in PySCF, in four functionals in SMD water, and in ωB97M-V also in C-PCM and a vacuum, 30 runs (3 to 18 atoms): 18 to 687 s each on 4 vCPUs (AMD EPYC, Intel Xeon).", "relaxation of the lowest candidates by B3LYP-D4 in C-PCM water, in PySCF, 6 runs (3 to 12 atoms): 17 to 313 s each on 4 vCPUs (AMD EPYC, Intel Xeon).", "vibrations by B3LYP-D4 in C-PCM water, in PySCF, 4 runs (3 to 11 atoms): 7 to 252 s each on 4 vCPUs (AMD EPYC).", "search by a learned potential (OrbMol-v2) plus a model of solvation, 3 runs (3 to 7 atoms): 10 to 306 s each on 4 vCPUs (AMD EPYC)."]}